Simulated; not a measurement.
{"formula": "TiNi6In", "space_group": "P-6m2", "property": "electric field gradients and quadrupole couplings", "method": {"name": "r²SCAN", "program": "our DFT code", "known_error": "In our tests on 74 crystals, none a known magnet or with a U, 83 quadrupole couplings lay typically 10% from the measured ones, but small ones can be far off, and in four salts with nearly degenerate d orbitals Fe's Mössbauer splittings were mostly 1.6 to 3 times too large."}, "notes": ["The gradients are for atoms at rest. Vzz is the tensor's principal value of largest size. A coupling is the size of eQVzz/h, for the isotope's tabulated quadrupole moment Q (Stone, IAEA, INDC(NDS)-0833, 2021). A site's number counts its element's sites in the structure's order.", "Spin–orbit coupling is left out, which can move the gradients at and beside In. In our tests it moved some heavy elements' by next to nothing, and Bi's in Bi₂Se₃ by over half."], "caution": "Some of these results are doubtful; see the notes after them.", "values": {"sites": {"Ti": {"Vzz_1e21_V_per_m2": -0.47, "asymmetry": 0.09, "isotope": "49Ti", "quadrupole_coupling_size_MHz": 2.79, "highest_NQR_line_MHz": 0.598}, "Ni1": {"Vzz_1e21_V_per_m2": 2.48, "asymmetry": 0.26, "isotope": "61Ni", "quadrupole_coupling_size_MHz": 9.71, "highest_NQR_line_MHz": 4.91}, "Ni2": {"Vzz_1e21_V_per_m2": -1.0, "asymmetry": 0.25, "isotope": "61Ni", "quadrupole_coupling_size_MHz": 3.93, "highest_NQR_line_MHz": 1.98}, "In": {"Vzz_1e21_V_per_m2": -0.34, "asymmetry": 0.94, "Vzz_axis": "at right angles to c (towards a neighbouring Ni)", "isotope": "115In", "quadrupole_coupling_size_MHz": 6.43, "highest_NQR_line_MHz": 0.991}}}, "structure": {"cell": {"a": 5.179, "c": 4.141}, "sites": [["Ti", "1a", 0, 0, 0], ["Ni", "3j", 0.509, 0.491, 0], ["Ni", "3k", 0.8289, 0.1711, 0.5], ["In", "1d", "1/3", "2/3", 0.5]], "relaxed_in": "r²SCAN", "starting_structure": "a calculated one from the Alexandria database"}, "ground_state": {"method": "r²SCAN", "program": "our DFT code", "energy_above_hull_meV_per_atom": 85, "magnetic_order": "antiferromagnetic", "kind_of_order_is_decided_in_this_method": false}, "notes_on_the_results": {"notes": ["At In, a coarser mesh of k-points changes the gradient by 13%.", "By Löwdin's projections, In's p orbital along the axis of Vzz holds 0.93 electrons, and the two across it 0.94 each on average. These counts move charge from anions to cations, so they compare only between sites with like neighbours, and to about 0.03 electron. In our tests an imbalance of under 0.2 electron followed the gradient poorly.", "The gradient at Ni1 and Ni2 is less sure than the known error says. In our repeats of gradients over 0.3 × 10²¹ V/m² that passed our other checks, our DFT code's and VASP's sizes differed by over a quarter at 17 of 48 sites of Ni and 12 of 44 of Ir, against 4% of all others.", "At Ti, Ni1 and Ni2, a coarser mesh of k-points may change the gradient by up to a quarter, or by 0.04 × 10²¹ V/m² where it is small.", "The gradients are those of the magnetic state, whose order, uneven filling of the orbitals or slight distortion can give a site a gradient or an asymmetry that the structure's symmetry forbids. Where it makes a site's atoms differ, the largest is given. Vzz runs from +2.33 to +2.48 at Ni1 and from −1.00 to −0.85 at Ni2. An NQR line leaves out the hyperfine field of that order, which would split it.", "Where the asymmetry is near 1, Vzz's sign and axis say little.", "The remaining notes are on the crystal's structure and ground state.", "Another structure of this formula, one built by analogy with a form of TiNi₆Al, in space group P4/mmm, lies 60 meV per atom below the crystal.", "The magnetic order is undecided, since the lowest states are too close to rank with confidence. Only some starts reach its moments, and DFT often gives such a metal moments that the real one lacks, so this one's may not be real."]}, "run_times": {"this_property": ["Our DFT code, r²SCAN single point with electric field gradients, 2 runs (16 atoms, spin-polarised): 1.9 min (448 k-points) and 3.8 min (936 k-points) on 16 vCPUs (Intel Xeon).", "Our DFT code, r²SCAN single point (16 atoms, 600 k-points, spin-polarised): 4.3 min on 16 vCPUs (Intel Xeon).", "Together these used 2.7 vCPU-hours."]}}